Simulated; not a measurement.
{"formula": "KLi2SbCl6", "space_group": "R-3", "property": "Bader charges", "method": {"name": "r²SCAN+rVV10, with Bader's analysis of the density", "program": "our DFT code", "known_error": "In our tests on over 100 crystals, our DFT code's and VASP's mean charges of an element differed by 0.01 e in the median, and by about 0.3 e at most, in perchlorates, where our DFT code's match a calculation with all the electrons."}, "notes": ["A Bader charge is not an oxidation state: in a salt it's usually smaller, and in an alloy it also counts how the atoms share the space.", "Our own script averages the atoms' charges, and gives any maximum of the density on a bond between two like atoms of a non-metal or metalloid to those atoms.", "The values leave out spin–orbit coupling.", "The remaining notes are on the crystal's structure and ground state.", "The gap of a halide in r²SCAN+rVV10 is typically 25 to 35% too narrow, by our tests.", "With spin–orbit coupling a gap in r²SCAN+rVV10 is usually too narrow, so it needn't be nearer the real one than the gap without."], "values": {"mean_charges_e": {"K": 0.88, "Li": 0.91, "Sb": 1.7, "Cl": -0.74}, "mean_basin_volumes_Å3": {"K": 21.5, "Li": 3.7, "Sb": 18.3, "Cl": 32.4}}, "structure": {"cell": {"a": 6.508, "c": 22.186}, "sites": [["K", "3a", 0, 0, 0], ["Li", "6c", 0, 0, 0.1718], ["Sb", "3b", 0, 0, 0.5], ["Cl", "18f", -0.0007, 0.3425, 0.565]], "relaxed_in": "r²SCAN+rVV10", "starting_structure": "a calculated one from the Alexandria database"}, "ground_state": {"method": "r²SCAN+rVV10", "program": "our DFT code", "energy_above_hull_meV_per_atom": 41, "magnetic_order": "none"}, "notes_on_the_results": {"notes": ["The basins leave out 11% of the cell, where the density is under 0.001 electrons per bohr³."]}, "run_times": {"this_property": ["Our DFT code, r²SCAN+rVV10 single point with Bader charges (10 atoms, 196 k-points): 31 s on 4 vCPUs (Intel Xeon)."]}}